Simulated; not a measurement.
{"formula": "Ca2P2O7", "space_group": "C2/m", "property": "Bader charges", "method": {"name": "r²SCAN, with Bader's analysis of the density", "program": "our DFT code", "known_error": "In our tests on over 100 crystals, our DFT code's and VASP's mean charges of an element differed by 0.01 e in the median, and by about 0.3 e at most, in perchlorates, where our DFT code's match a calculation with all the electrons."}, "notes": ["Sites are numbered by element in the order of the structure's list, and are given only where an element's atoms differ by 0.05 e or more.", "A Bader charge is not an oxidation state: in a salt it's usually smaller, and in an alloy it also counts how the atoms share the space.", "Our own script averages the atoms' charges, and gives any maximum of the density on a bond between two like atoms of a non-metal or metalloid to those atoms.", "The remaining notes are on the crystal's structure and ground state.", "The gap in r²SCAN is typically 20 to 30% too narrow, by our tests."], "caution": "The crystal's structure or ground state is in some doubt; see the notes after the results.", "values": {"mean_charges_e": {"Ca": 1.66, "P": 3.89, "O": -1.59}, "charges_of_unlike_sites_e": {"O1": -1.65, "O2": -1.58, "O3": -1.58}, "mean_basin_volumes_Å3": {"Ca": 12.3, "P": 2.8, "O": 16.2}}, "structure": {"cell": {"a": 6.875, "b": 9.127, "c": 4.659, "beta": 100.85}, "sites": [["Ca", "4g", 0, 0.3083, 0], ["P", "4i", 0.214, 0, 0.413], ["O", "2c", 0, 0, 0.5], ["O", "4i", 0.3599, 0, 0.7012], ["O", "8j", 0.2263, 0.1388, 0.2355]], "relaxed_in": "r²SCAN", "starting_structure": "a calculated one from the Open Quantum Materials Database"}, "ground_state": {"method": "r²SCAN", "program": "our DFT code", "energy_above_hull_meV_per_atom": 21, "magnetic_order": "none"}, "notes_on_the_results": {"notes": ["The remaining notes are on the crystal's structure and ground state.", "The crystal's relaxation began in space group Cm with 11 atoms in the primitive cell, and ended within 0.03 Å of the higher symmetry of space group C2/m.", "The crystal lies 21 meV per atom above another structure of this formula, in space group P4_1."]}, "run_times": {"this_property": ["Our DFT code, r²SCAN single point with Bader charges (11 atoms, 288 k-points): 21 s on 4 vCPUs (AMD EPYC)."]}}